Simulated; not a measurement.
{"molecule": "CoCl2(tmeda)", "what": "How dichloro(tetramethylethylenediamine)cobalt ionises, takes up an electron and breaks into ions, in the gas", "formula": "C6H16Cl2CoN2", "ligands": {"tmeda": "tetramethylethylenediamine"}, "about": "Each species is calculated as one molecule in vacuum, in its lowest form found. Molecules are chosen to fill series, and some have never been made.", "series": ["The ions of MCl2(tmeda), in the gas", "The ions of CoCl2L (L neutral), in the gas", "The ions of CoClₙ(tmeda), in the gas", "Ions by the loss of Cl from MCl2(tmeda), in the gas", "Ions by the loss of Cl from CoCl2L (L neutral), in the gas", "Ions by the loss of tmeda from MCl2(tmeda), in the gas", "Ions by the loss of L from CoCl2L (L neutral), in the gas", "Ions by the loss of tmeda from CoClₙ(tmeda), in the gas"], "method": {"program": "PySCF 2.15.1, with density fitting. Our own code converges most of its orbitals, by direct minimisation, moves the atoms, and does some of its sums in a faster order.", "structures": "Relaxed in ωB97X-D3(BJ) and def2-TZVP (def2-SVP on C and H past 12 atoms), with core potentials beyond Kr, and with diffuse s and p functions for an anion. Differences of its forces gave the harmonic vibrations. Hirshfeld's charges and spins rest on spherical, spin-restricted Hartree–Fock atoms in their ground configurations, with fractional fillings.", "search": "A neutral's shapes, conformers and spins were searched with the learned potential OrbMol-v2, and then with DFT. Each ion was relaxed in its likely spins, first in def2-SVP, from the neutral's structure, from forms that the potential proposed and, with up to 8 atoms, from stretched and bent ones. It's the lowest form that any start reached, even if its bonds changed. Other isomers weren't searched for, and may lie lower. For tmeda⁺, a low form with other bonds that the search had passed over was then tried in ωB97M-V. Whatever its spin, such a further form is given only if, with the shared terms, it's over 0.05 eV below the first in ωB97M-V, and below it in another functional too.", "energies": "Differences of single points on those structures, with all electrons and scalar relativity (X2C), in x2c-TZVPPall with diffuse s, p and d functions (on H, x2c-TZVPall with a diffuse s). Each electronic state is the lowest found in ωB97X-D3(BJ), and the other methods start from it. Open shells are unrestricted, and so is a singlet where that was found to lower it. The main method is ωB97M-V, whose VV10 term is added after convergence, and B2GP-PLYP is a double hybrid. Each species has the spin that is lowest in ωB97M-V, unless all three other functionals put another lower. PBE0, and r²SCAN more so, tend to spread a hole or an extra electron too widely, which makes such ions too stable. An anion counts only if it holds its electron, in ωB97M-V and at its own structure, since the energy of one that doesn't depends on the basis.", "shared_terms": "Every method's value includes the same spin–orbit shift, from two-component X2C with Boettger's screening, in a split-valence basis, with 30% exact and 70% non-collinear Slater exchange, whose spin part is scaled where a transition metal's spin would otherwise change. In tests that scaling itself lowered a state by up to 0.14 eV (2% of an ionisation energy), and which states had it isn't recorded. The shift can also miss much of a degenerate level's lowering, which matters most in small radicals of heavy metals. Adiabatic values and thresholds are for 0 K, with the same unscaled zero-point energies. Vertical ones have none. An affinity is positive where the anion lies below the neutral.", "neutrals_whose_search_was_refined_in_PBE0-D3(BJ)_in_dft": ["CoCl2(tmeda)", "CoCl(tmeda)", "CoCl2", "tmeda"]}, "checks_against_measurements": ["On 24 measured vertical ionisation energies of transition metals' compounds (d⁰ and d¹⁰ halides and oxides, metallocenes and two carbonyls), ωB97M-V is off by a mean of 0.22 eV (2.3%), which passes the limit of 5% that was set beforehand, as do its trends. It had no case like this one, so this counts as unchecked.", "On 23 measured adiabatic ionisation energies of transition metals' compounds (small oxides, carbonyls, Cp compounds and three monofluorides), ωB97M-V is off by a mean of 0.22 eV (2.9%), which passes the limit of 5% that was set beforehand, as do its trends. It had no case like this one, so this counts as unchecked.", "On 36 measured adiabatic electron affinities of transition metals' compounds (mostly oxides and carbonyls, with only two halides), ωB97M-V is off by a mean of 0.20 eV (9.8%), which passes the limit of 12% that was set beforehand, as do its trends. It had no case like this one, so this counts as unchecked.", "On 14 measured vertical detachment energies (two thirds of them of metal halides' closed-shell anions), ωB97M-V is off by a mean of 0.13 eV (2.7%), but that is too few to judge. It gave no value for 1 more. Its mean signed error is -2.0%, and its largest is 0.22 eV. Its differences between related molecules are 17% off, and 5 of the 5 that are clearly not zero have the right sign. The other methods' mean errors are PBE0-D3(BJ) 11.1% on 14, r²SCAN-D4 15.0% on 14, B2GP-PLYP-D3(BJ) 5.4% on 14, CCSD(T) 1.2% on 14.", "On 16 measured thresholds of dissociative ionisation (of halomethanes, three hydrides and three carbonyls), ωB97M-V is off by a mean of 0.25 eV (2.1%), which passes the limit of 3% that was set beforehand, as do its trends. It had no case like this one, so this counts as unchecked.", "Vertical affinities and the other thresholds have no check of their own."], "check_of_the_search": "120 of these molecules, of up to 25 atoms, were drawn at random and calculated again from other starts, with twice the search. Of 63 main-group ones, 59 kept their ionisation energies and adiabatic affinity within 0.05 eV (about 0.5% of an ionisation energy), and in 1 a value changed by over 0.2 eV or only one search found the ion. Of 57 with a transition metal, 54 kept their ionisation energies and adiabatic affinity within 0.05 eV (about 0.5% of an ionisation energy), and in none a value changed by over 0.2 eV or only one search found the ion.", "check_in_a_second_code": "Psi4 1.11 repeated ωB97M-V's single points for 56 small molecules drawn at random, from its own first guess and with no search for the electronic state. Of 99 adiabatic ionisation energies and affinities, 88 agree within 0.02 eV (about 0.2% of an ionisation energy, or 1% of an affinity), and 9 differ by over 0.1 eV. In 8 of those Psi4's total energies are the higher, as they would be if it stopped in a higher state. The median difference is 0.3 meV. ", "doubts": ["Some of these results are doubtful; see the notes after them."], "ionisation": {"vertical_ionisation_energy": {"eV": {"ωB97M-V": 8.23, "PBE0-D3(BJ)": 7.84, "r²SCAN-D4": 7.33, "B2GP-PLYP-D3(BJ)": 8.15}, "agreement": "They agree on its sign, and span 0.90 eV (11% of ωB97M-V's).", "of_which_eV": {"spin–orbit": 0.0}}, "adiabatic_ionisation_energy": {"eV": {"ωB97M-V": 7.96, "PBE0-D3(BJ)": 7.6, "r²SCAN-D4": 7.1, "B2GP-PLYP-D3(BJ)": 7.86}, "agreement": "They agree on its sign, and span 0.86 eV (11% of ωB97M-V's).", "of_which_eV": {"zero-point": 0.04, "spin–orbit": 0.0}}, "the_ion's_relaxation_from_the_neutral's_structure_in_ωB97M-V_eV": -0.32, "the_orbital_that_is_emptied_in_ωB97M-V": {"percent_on": {"Co 3d": 85, "Cl 3p": 14}, "rms_radius_Å": 1.2, "without_that_electron_it_is_a": "quintet"}}, "attachment": {"vertical_electron_affinity": {"eV": {"ωB97M-V": 0.29, "PBE0-D3(BJ)": 0.19, "r²SCAN-D4": 0.51, "B2GP-PLYP-D3(BJ)": 0.49}, "agreement": "They agree on its sign, and span 0.32 eV (110% of ωB97M-V's).", "of_which_eV": {"spin–orbit": 0.0}}, "adiabatic_electron_affinity": {"eV": {"ωB97M-V": 0.6, "PBE0-D3(BJ)": 0.46, "r²SCAN-D4": 0.62, "B2GP-PLYP-D3(BJ)": 0.72}, "agreement": "They agree on its sign, and span 0.26 eV (43% of ωB97M-V's).", "of_which_eV": {"zero-point": 0.08, "spin–orbit": 0.0}}, "anion's_vertical_detachment_energy": {"eV": {"ωB97M-V": 0.84, "PBE0-D3(BJ)": 0.71, "r²SCAN-D4": 0.96, "B2GP-PLYP-D3(BJ)": 0.98}, "agreement": "They agree on its sign, and span 0.27 eV (32% of ωB97M-V's).", "of_which_eV": {"spin–orbit": 0.0}}, "the_ion's_relaxation_from_the_neutral's_structure_in_ωB97M-V_eV": -0.22, "the_extra_electron's_orbital_in_the_relaxed_anion_in_ωB97M-V": {"percent_on": {"Co 3d": 91, "Cl 3p": 5}, "rms_radius_Å": 1.1, "without_that_electron_it_is_a": "quartet"}}, "breaking": {"a_threshold_is": "The least energy that an electron has to bring, for two parts at rest in their lowest forms. An ion can appear later than that, since no barrier or rate of breaking is calculated, and attachment happens only at the molecule's resonances, which aren't calculated either. A negative threshold means that the step gives out energy. To break a bond into neutrals or an ion pair, an electron usually has to excite the molecule first, which can take several eV more than the energy given. Only the breaks that are listed were calculated, and another, such as one within a ligand or the loss of H2 or HX, may need less.", "breaks": [{"parts": [{"species": "CoCl(tmeda)", "name": "chloro(tetramethylethylenediamine)cobalt", "spins": {"CoCl(tmeda)": "triplet", "CoCl(tmeda)⁺": "quartet"}, "in_ωB97M-V_eV": {"adiabatic ionisation energy": 5.49}, "notes": ["The lowest form found of CoCl(tmeda)⁻ doesn't hold its electron in ωB97M-V."]}, {"species": "Cl", "name": "chlorine atom", "spins": {"Cl": "doublet", "Cl⁺": "triplet", "Cl⁻": "singlet"}, "in_ωB97M-V_eV": {"adiabatic ionisation energy": 12.99, "adiabatic electron affinity": 3.59}}], "thresholds": [{"bond dissociation energy at 0 K": "CoCl2(tmeda) → CoCl(tmeda) + Cl", "eV": {"ωB97M-V": 4.29, "PBE0-D3(BJ)": 4.35, "r²SCAN-D4": 4.23, "B2GP-PLYP-D3(BJ)": 3.99}, "agreement": "They agree on its sign, and span 0.36 eV (8% of ωB97M-V's).", "of_which_eV": {"zero-point": -0.08, "spin–orbit": -0.04}}, {"dissociative ionisation": "e⁻ + CoCl2(tmeda) → CoCl(tmeda)⁺ + Cl + 2 e⁻", "eV": {"ωB97M-V": 9.79, "PBE0-D3(BJ)": 9.71, "r²SCAN-D4": 9.73, "B2GP-PLYP-D3(BJ)": 9.69}, "agreement": "They agree on its sign, and span 0.10 eV (1% of ωB97M-V's).", "of_which_eV": {"zero-point": -0.04, "spin–orbit": -0.04}, "dissociation_energy_of_CoCl2(tmeda)⁺_into_these_in_ωB97M-V_eV": 1.83}, {"dissociative ionisation": "e⁻ + CoCl2(tmeda) → CoCl(tmeda) + Cl⁺ + 2 e⁻", "eV": {"ωB97M-V": 17.28, "PBE0-D3(BJ)": 17.33, "r²SCAN-D4": 17.25, "B2GP-PLYP-D3(BJ)": 16.88}, "agreement": "They agree on its sign, and span 0.45 eV (3% of ωB97M-V's).", "of_which_eV": {"zero-point": -0.08, "spin–orbit": -0.01}, "dissociation_energy_of_CoCl2(tmeda)⁺_into_these_in_ωB97M-V_eV": 9.32}, {"dissociative attachment": "e⁻ + CoCl2(tmeda) → CoCl(tmeda) + Cl⁻", "eV": {"ωB97M-V": 0.71, "PBE0-D3(BJ)": 0.84, "r²SCAN-D4": 0.66, "B2GP-PLYP-D3(BJ)": 0.48}, "agreement": "They agree on its sign, and span 0.36 eV (51% of ωB97M-V's).", "of_which_eV": {"zero-point": -0.08, "spin–orbit": 0.0}, "dissociation_energy_of_CoCl2(tmeda)⁻_into_these_in_ωB97M-V_eV": 1.31}, {"ion pair": "e⁻ + CoCl2(tmeda) → CoCl(tmeda)⁺ + Cl⁻ + e⁻", "eV": {"ωB97M-V": 6.2, "PBE0-D3(BJ)": 6.19, "r²SCAN-D4": 6.16, "B2GP-PLYP-D3(BJ)": 6.18}, "agreement": "They agree on its sign, and span 0.04 eV (1% of ωB97M-V's).", "of_which_eV": {"zero-point": -0.04, "spin–orbit": 0.0}}]}, {"parts": [{"species": "CoCl2", "name": "cobalt dichloride", "spins": {"CoCl2": "quartet", "CoCl2⁺": "quintet", "CoCl2⁻": "triplet"}, "in_ωB97M-V_eV": {"adiabatic ionisation energy": 10.82, "adiabatic electron affinity": 2.53}}, {"species": "tmeda", "name": "tetramethylethylenediamine", "spins": {"tmeda": "singlet", "tmeda⁺": "doublet"}, "in_ωB97M-V_eV": {"adiabatic ionisation energy": 7.19}, "notes": ["No form of tmeda⁻ was found that holds its electron and lies less than 1 eV above tmeda, in ωB97X-D3(BJ) and without zero-point energy."]}], "thresholds": [{"bond dissociation energy at 0 K": "CoCl2(tmeda) → CoCl2 + tmeda", "eV": {"ωB97M-V": 2.27, "PBE0-D3(BJ)": 2.25, "r²SCAN-D4": 2.23, "B2GP-PLYP-D3(BJ)": 2.4}, "agreement": "They agree on its sign, and span 0.17 eV (7% of ωB97M-V's).", "of_which_eV": {"zero-point": -0.12, "spin–orbit": 0.0}}, {"dissociative ionisation": "e⁻ + CoCl2(tmeda) → CoCl2⁺ + tmeda + 2 e⁻", "eV": {"ωB97M-V": 13.09, "PBE0-D3(BJ)": 12.64, "r²SCAN-D4": 12.19, "B2GP-PLYP-D3(BJ)": 13.03}, "agreement": "They agree on its sign, and span 0.90 eV (7% of ωB97M-V's).", "of_which_eV": {"zero-point": -0.12, "spin–orbit": 0.0}, "dissociation_energy_of_CoCl2(tmeda)⁺_into_these_in_ωB97M-V_eV": 5.14}, {"dissociative ionisation": "e⁻ + CoCl2(tmeda) → CoCl2 + tmeda⁺ + 2 e⁻", "eV": {"ωB97M-V": 9.46, "PBE0-D3(BJ)": 9.04, "r²SCAN-D4": 8.83, "B2GP-PLYP-D3(BJ)": 9.36}, "agreement": "They agree on its sign, and span 0.63 eV (7% of ωB97M-V's).", "of_which_eV": {"zero-point": -0.15, "spin–orbit": 0.0}, "dissociation_energy_of_CoCl2(tmeda)⁺_into_these_in_ωB97M-V_eV": 1.5}, {"dissociative attachment": "e⁻ + CoCl2(tmeda) → CoCl2⁻ + tmeda", "eV": {"ωB97M-V": -0.26, "PBE0-D3(BJ)": -0.17, "r²SCAN-D4": -0.29, "B2GP-PLYP-D3(BJ)": -0.29}, "agreement": "They agree on its sign, and span 0.12 eV (46% of ωB97M-V's).", "of_which_eV": {"zero-point": -0.13, "spin–orbit": 0.0}, "dissociation_energy_of_CoCl2(tmeda)⁻_into_these_in_ωB97M-V_eV": 0.34}, {"ion pair": "e⁻ + CoCl2(tmeda) → CoCl2⁻ + tmeda⁺ + e⁻", "eV": {"ωB97M-V": 6.93, "PBE0-D3(BJ)": 6.62, "r²SCAN-D4": 6.31, "B2GP-PLYP-D3(BJ)": 6.67}, "agreement": "They agree on its sign, and span 0.62 eV (9% of ωB97M-V's).", "of_which_eV": {"zero-point": -0.16, "spin–orbit": 0.0}}]}], "notes": ["In ωB97M-V the lowest dissociative ionisation here is e⁻ + CoCl2(tmeda) → CoCl2 + tmeda⁺ + 2 e⁻, at 9.46 eV. It's the lowest in the other methods too.", "In ωB97M-V the lowest dissociative attachment here is e⁻ + CoCl2(tmeda) → CoCl2⁻ + tmeda, at -0.26 eV. It's the lowest in the other methods too."]}, "structures": [{"species": "CoCl2(tmeda)", "spin": "quartet", "⟨S²⟩_in_ωB97M-V": 3.76, "in_ωB97X-D3(BJ)": {"parts": [{"part": "Co", "count": 1, "Hirshfeld_charge_e": 0.26, "Hirshfeld_spin": 2.66}, {"part": "Cl", "count": 2, "distances_Å": {"Co–Cl": 2.213}, "Hirshfeld_charge_e": -0.36, "Hirshfeld_spin": 0.1}, {"part": "tmeda", "count": 1, "distances_Å": {"Co–N": [2.13, 2.13]}, "Hirshfeld_charge_e": 0.47, "Hirshfeld_spin": 0.14}], "angles_degrees": {"Cl–Co–Cl": [131], "Cl–Co–N": [107, 108], "N–Co–N": [87]}, "zero_point_energy_eV": 6.292, "atoms_Å": "Co 0.000 0.000 0.000; Cl -1.979 0.826 -0.546; Cl 1.379 0.496 1.658; C -1.534 -2.578 0.075; N -0.147 -2.122 -0.115; C 0.728 -2.760 0.883; C 0.311 -2.400 -1.492; C 1.506 -1.529 -1.866; N 1.171 -0.092 -1.777; C 2.393 0.722 -1.659; C 0.386 0.352 -2.941; H -1.616 -3.670 -0.078; H -2.194 -2.046 -0.621; H -1.855 -2.332 1.097; H 0.701 -3.860 0.777; H 0.395 -2.475 1.888; H 1.759 -2.403 0.776; H 0.571 -3.468 -1.611; H -0.529 -2.192 -2.169; H 2.338 -1.719 -1.174; H 1.858 -1.787 -2.882; H 3.039 0.595 -2.547; H 2.937 0.438 -0.750; H 2.111 1.779 -1.566; H 0.103 1.403 -2.804; H 0.975 0.241 -3.871; H -0.544 -0.223 -3.020"}}, {"species": "CoCl2(tmeda)⁺", "spin": "quintet", "⟨S²⟩_in_ωB97M-V": 6.01, "spins_relaxed": ["singlet", "triplet", "quintet"], "electronic_energies_of_other_low_spins_over_this_one_eV": {"triplet": {"ωB97M-V": 0.36, "PBE0-D3(BJ)": 0.45, "r²SCAN-D4": 0.36, "B2GP-PLYP-D3(BJ)": 0.51}}, "starts_relaxed": {"by the learned potential": 66, "by DFT": 7}, "in_ωB97X-D3(BJ)": {"parts": [{"part": "Co", "count": 1, "Hirshfeld_charge_e": 0.42, "Hirshfeld_spin": 2.95}, {"part": "Cl", "count": 2, "distances_Å": {"Co–Cl": 2.086}, "Hirshfeld_charge_e": -0.1, "Hirshfeld_spin": 0.37}, {"part": "tmeda", "count": 1, "distances_Å": {"Co–N": [2.068, 2.07]}, "Hirshfeld_charge_e": 0.79, "Hirshfeld_spin": 0.32}], "angles_degrees": {"Cl–Co–Cl": [125], "Cl–Co–N": [109, 110], "N–Co–N": [88]}, "zero_point_energy_eV": 6.336, "atoms_Å": "Co 0.000 0.000 0.000; Cl -1.864 0.823 -0.447; Cl 1.199 0.556 1.613; C -1.537 -2.521 0.116; N -0.143 -2.061 -0.102; C 0.736 -2.688 0.919; C 0.312 -2.388 -1.478; C 1.506 -1.525 -1.854; N 1.161 -0.085 -1.712; C 2.387 0.741 -1.578; C 0.382 0.395 -2.883; H -1.586 -3.619 0.036; H -2.201 -2.066 -0.629; H -1.867 -2.217 1.118; H 0.692 -3.784 0.819; H 0.394 -2.397 1.919; H 1.773 -2.351 0.798; H 0.568 -3.458 -1.552; H -0.528 -2.203 -2.161; H 2.357 -1.733 -1.191; H 1.831 -1.739 -2.885; H 2.996 0.658 -2.492; H 2.971 0.404 -0.713; H 2.102 1.791 -1.427; H 0.100 1.444 -2.727; H 0.997 0.312 -3.793; H -0.535 -0.193 -3.006"}}, {"species": "CoCl2(tmeda)⁻", "spin": "triplet", "⟨S²⟩_in_ωB97M-V": 2.01, "spins_relaxed": ["singlet", "triplet", "quintet"], "starts_relaxed": {"by the learned potential": 30, "by DFT": 4}, "in_ωB97X-D3(BJ)": {"parts": [{"part": "Co", "count": 1, "Hirshfeld_charge_e": -0.04, "Hirshfeld_spin": 1.91}, {"part": "Cl", "count": 2, "distances_Å": {"Co–Cl": 2.347}, "Hirshfeld_charge_e": -0.49, "Hirshfeld_spin": 0.02}, {"part": "tmeda", "count": 1, "distances_Å": {"Co–N": [2.238, 2.238]}, "Hirshfeld_charge_e": 0.02, "Hirshfeld_spin": 0.05}], "angles_degrees": {"Cl–Co–Cl": [149], "Cl–Co–N": [101, 102], "N–Co–N": [84]}, "zero_point_energy_eV": 6.209, "atoms_Å": "Co 0.000 0.000 0.000; Cl -1.681 1.537 -0.566; Cl 1.633 -0.714 1.526; C 2.531 0.012 -1.732; N 1.105 -0.226 -1.933; C 0.575 0.678 -2.950; C 0.851 -1.629 -2.257; C -0.602 -2.021 -2.012; N -0.967 -1.928 -0.599; C -2.415 -1.842 -0.440; C -0.433 -3.041 0.180; H 3.120 -0.213 -2.649; H 2.885 -0.594 -0.887; H 2.684 1.068 -1.465; H 1.073 0.519 -3.933; H 0.727 1.715 -2.623; H -0.509 0.549 -3.053; H 1.118 -1.851 -3.316; H 1.508 -2.239 -1.621; H -1.263 -1.343 -2.569; H -0.777 -3.049 -2.405; H -2.929 -2.744 -0.844; H -2.782 -0.934 -0.937; H -2.654 -1.749 0.629; H -0.672 -2.886 1.240; H -0.857 -4.013 -0.159; H 0.661 -3.066 0.116"}}], "notes_on_the_results": {"doubts": ["In the reference determinant of B2GP-PLYP-D3(BJ), CoCl2⁻ is a mixture of spins (⟨S²⟩ is 2.17, against 2.00 for a pure triplet), which makes B2GP-PLYP-D3(BJ) less sure."]}, "run_times": ["ωB97X-D3(BJ) relaxations of a neutral species, with its vibrations, and its single points in four functionals and with spin–orbit coupling, and its ions at that structure, its Hartree–Fock orbitals and its dipole in small fields, in PySCF, 2 runs (26 to 27 atoms): 4,186 to 4,243 s each on 16 vCPUs (AMD EPYC).", "search over the ions' shapes, conformers and spins, with the learned potential OrbMol-v2, 4 runs (3 to 27 atoms): 22 to 239 s each on 4 vCPUs (AMD EPYC, Intel Xeon).", "ωB97X-D3(BJ) relaxations of a cation, with its vibrations, and its single points in four functionals and with spin–orbit coupling, in PySCF, 2 runs (26 to 27 atoms): 2,415 to 5,629 s each on 16 vCPUs (AMD EPYC).", "ωB97X-D3(BJ) relaxations of an anion, with its vibrations, and its single points in four functionals and with spin–orbit coupling, in PySCF (27 atoms): 8,038 s on 16 vCPUs (AMD EPYC).", "ωB97X-D3(BJ) relaxations of an anion, in PySCF (26 atoms): 5,524 s on 16 vCPUs (AMD EPYC).", "ωB97X-D3(BJ) relaxations of a neutral species, with its vibrations, and its single points in four functionals and with spin–orbit coupling, and its ions at that structure, its Hartree–Fock orbitals and its dipole in small fields, in PySCF, 2 runs (1 to 3 atoms): 20 to 338 s each on 4 vCPUs (AMD EPYC).", "ωB97X-D3(BJ) relaxations of a cation, with its vibrations, and its single points in four functionals and with spin–orbit coupling, in PySCF, 2 runs (1 to 3 atoms): 14 to 375 s each on 4 vCPUs (AMD EPYC).", "ωB97X-D3(BJ) relaxations of an anion, with its vibrations, and its single points in four functionals and with spin–orbit coupling, in PySCF, 2 runs (1 to 3 atoms): 13 to 379 s each on 4 vCPUs (AMD EPYC).", "ωB97X-D3(BJ) relaxations of a neutral species, with its vibrations, and its single points in four functionals and with spin–orbit coupling, and its ions at that structure, its Hartree–Fock orbitals and its dipole in small fields, in PySCF (24 atoms): 920 s on 8 vCPUs (AMD EPYC).", "ωB97X-D3(BJ) relaxations of a cation, with its vibrations, and its single points in four functionals and with spin–orbit coupling, in PySCF, 2 runs (24 atoms): 531 to 1,461 s each on 8 vCPUs (AMD EPYC).", "ωB97X-D3(BJ) relaxations of an anion, in PySCF (24 atoms): 140 s on 8 vCPUs (AMD EPYC)."]}